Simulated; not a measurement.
{"formula": "ZnWO4", "space_group": "P2/c", "property": "doping limits", "method": {"name": "r²SCAN supercells of the charged native defects, at one k-point, corrected for their size, and set against HSE06's band edges", "program": "VASP 6.6.1, with our DFT code for the band edges and the permittivity, and pydefect 0.10.1 for the correction", "known_error": "Where two crystals' limits differed by 0.75 eV or more, the one with the lower value had reached the higher measured carrier density in 26 of 26 p-type pairs, mostly against three oxides, and 36 of 47 n-type ones, and in wide gaps the limits can be too hopeful by 0.7 eV or more."}, "notes": ["The limits are from vacancies of Zn, W and O; interstitial Zn, W and O; the antisites O on Zn, O on W, Zn on O, W on O, W on Zn and Zn on W. Net charges are in brackets, with any spin. With its electrons paired, each is taken at its usual charges, or, if it has none, at growing charges of both signs, up to one that is too great for it, and beyond 4 only as far as its ions' full charges lead. Unpaired electrons are tried where one of those states has a level for them. A listed state needn't be the defect's stable one anywhere in the gap, and at a high charge may include carriers that the host traps beside it. The supercell has 96 atoms, and its images lie 11.0 Å apart. There, at one mean-value k-point, away from Γ, VASP relaxed 101 defect structures with PBEsol, and then, with r²SCAN, each defect's best at each charge that it held. A relaxation stops, often at its first step in the second functional, once it is predicted to gain under 4 meV more in the first or 8 meV in the second, and that gain is counted. One that runs out of steps may have up to 50 meV left. The size correction (after Kumagai and Oba) uses a static permittivity of 14 to 22 by axis.", "A limit is the Fermi level at which the first of these native defects costs nothing, and says nothing of whether a dopant dissolves or is shallow.", "The remaining notes are on the crystal's structure and ground state.", "In a wide-gap oxide of Ti, V, Nb, Ta, Mo or W, the gap in r²SCAN is typically 0 to 15% below the measured edge of absorption, by our tests."], "caution": "The crystal's structure or ground state is in some doubt; see the notes after the results.", "structure": {"cell": {"a": 4.675, "b": 5.725, "c": 4.912, "beta": 90.56}, "sites": [["Zn", "2e", 0, 0.1795, 0.25], ["W", "2f", 0.5, 0.683, 0.25], ["O", "4g", 0.2438, 0.124, 0.5969], ["O", "4g", 0.2832, 0.394, 0.0635]], "relaxed_in": "r²SCAN", "starting_structure": "a measured one from the Crystallography Open Database"}, "values": {"host_band_gap_eV": 4.39, "p_type_limit_above_valence_band_eV": 1.57, "n_type_limit_below_conduction_band_eV": 0.0, "growth_for_these_limits": "the best for each doping"}, "ground_state": {"method": "r²SCAN", "program": "our DFT code", "energy_above_hull_meV_per_atom": 0, "magnetic_order": "none"}, "notes_on_the_results": {"notes": ["Aligned by the mean electrostatic potential, HSE06's valence-band top lies 0.80 eV below r²SCAN's, and its conduction-band bottom 0.41 eV above r²SCAN's, whose gap is 3.18 eV with the supercell's settings. These values leave out spin–orbit coupling, which hardly changes the ground state's gap. HSE06 can make a gap this wide too narrow, and both limits too hopeful. In our tests the limits were up to 0.7 eV too hopeful in main-group oxides and nitrides, and the gaps fell shortest in salts, while those of titanates and a tantalate were about right. The chemical potentials are bounded by the crystal's competing phases, calculated in our DFT code with r²SCAN at 0 K, and by O₂ at 1000 K and 1 bar, with free energies from CODATA and the NIST-JANAF tables. Any lower form of its own formula is ignored.", "p-type limit: 1.57 eV, counted from the valence-band top into the gap. With the Fermi level there, W on Zn (4+) costs nothing. This is in the growth that favours p-type doping most, with chemical potentials, counted from the elements at 0 K, of −2.17 eV for Zn, −6.27 eV for W and −1.10 eV for O, in equilibrium with O₂ gas at 1000 K and 1 bar and solid ZnO from the Materials Project.", "In that growth, with the Fermi level at the valence-band top, the formation energies, in the order in which the donors would pin it, are −6.30 eV for W on Zn (4+), −3.81 eV for W on Zn (3+, spin 1/2), −2.44 eV for interstitial Zn (2+), −2.38 eV for the O vacancy (2+), −4.23 eV for Zn on O (4+), −6.22 eV for interstitial W (6+), −4.44 eV for interstitial W (5+, spin 1/2), −5.85 eV for W on O (8+), −4.43 eV for W on O (7+, spin 1/2), −1.80 eV for Zn on O (3+, spin 1/2), −3.34 eV for W on O (6+), −1.67 eV for W on O (5+, spin 1/2), 0.31 eV for Zn on O (2+), 0.86 eV for W on O (4+, spin 1), 0.80 eV for the O vacancy (+, spin 1/2), 3.37 eV for W on O (3+, spin 1/2), 1.14 eV for interstitial Zn (+, spin 1/2), 3.70 eV for O on Zn (2+), 6.45 eV for W on O (2+), 3.99 eV for Zn on O (+, spin 1/2), 4.37 eV for O on Zn (+, spin 1/2), 12.99 eV for O on W (2+), 9.07 eV for O on W (+, spin 3/2) and 9.91 eV for W on O (+, spin 1/2). Where a defect costs more at a greater charge, by these energies it never takes that charge with the Fermi level in the gap. W on Zn (4+) has 6 O at 1.84 to 2.03 Å, where Zn had 6 O at 2.03 to 2.21 Å.", "n-type limit: 0.00 eV, counted from the conduction-band bottom into the gap. With the Fermi level there, the Zn vacancy (2−) costs nothing. By HSE06's edges that is too near the edge to tell whether n-type doping is hindered. This is in the growth that favours n-type doping most, with chemical potentials, counted from the elements at 0 K, of −0.11 eV for Zn, −0.10 eV for W and −3.16 eV for O, in equilibrium with solid ZnO from the Materials Project and solid Zn₂W₃O₈ from our own calculations. The limit depends on how stable solid Zn₂W₃O₈ really is, for which only a predicted structure was used.", "In that growth, with the Fermi level at the conduction-band bottom, the formation energies, in the order in which the acceptors would pin it, are −0.01 eV for the Zn vacancy (2−), 1.30 eV for Zn on W (4−), 4.49 eV for the W vacancy (6−), 3.92 eV for O on Zn (4−), 3.00 eV for Zn on W (3−, spin 1/2), 5.83 eV for the W vacancy (5−, spin 1/2), 2.90 eV for interstitial O (2−), 4.77 eV for O on Zn (3−, spin 1/2), 6.43 eV for W on O (4−), 9.74 eV for O on W (6−), 3.38 eV for Zn on O (2−), 8.96 eV for O on W (5−, spin 1/2), 6.10 eV for W on O (3−, spin 1/2), 9.60 eV for O on W (4−), 5.09 eV for O on Zn (2−), 5.91 eV for W on O (2−), 3.46 eV for Zn on O (−, spin 1/2), 10.40 eV for O on W (3−, spin 1/2), 4.35 eV for interstitial O (−, spin 1/2), 5.93 eV for W on O (−, spin 1/2), 12.63 eV for O on W (2−), 7.23 eV for O on Zn (−, spin 1/2) and 15.09 eV for O on W (−, spin 1/2). Where a defect costs more at a greater charge, by these energies it never takes that charge with the Fermi level in the gap. Around the Zn vacancy (2−), its 6 nearest O (at first 2.03 to 2.21 Å away) move about 0.1 Å outwards.", "Interstitial Zn (3+), O on Zn (4+), O on Zn (3+), O on W (4+) and O on W (3+) are left out, since each doesn't hold that charge here, and takes electrons from the valence band or from distant atoms. O on W (8−), O on W (7−), Zn on O (4−) and Zn on O (3−) are left out, since each doesn't hold that charge here, and gives electrons to the conduction band or to distant atoms. Whether a defect holds a charge was tested only in PBEsol or r²SCAN, so a state that is left out might be held with the Fermi level between r²SCAN's band edge and HSE06's. The n-type limit lies beyond r²SCAN's own band edge, so such a state could pin the Fermi level sooner. A hole or an electron in a wide orbital that is made of a band's own states is taken to move with that band's edge from r²SCAN to HSE06. The formation energies above include that change, which is 3.19 eV for O on W (2+).", "The remaining notes are on the crystal's structure and ground state.", "Learned potentials relaxed some other structures of this formula and put them higher, and DFT didn't calculate them, so one may still be lower."]}, "run_times": {"this_property": ["Our DFT code, r²SCAN single point (12 atoms, 72 k-points): 9 s on 4 vCPUs (Intel Xeon Platinum 8259CL).", "Our DFT code, HSE06 single point with band energies (12 atoms, 48 k-points, bands at 5 k-points): 36 s on 16 vCPUs (AMD EPYC).", "Our DFT code, r²SCAN single point with band energies (12 atoms, 160 k-points, bands at 4 k-points): 10 s on 4 vCPUs (Intel Xeon 6975P-C).", "Our DFT code, r²SCAN DFPT Γ-point phonons, permittivity and Born charges with their ground state (12 atoms, 72 k-points, further k-points of its own for the field's response): 55 s on 4 vCPUs (Intel Xeon 6975P-C).", "pydefect, finite-size charge corrections, 154 runs: 2 to 4 s each on 4 vCPUs, summing to 6.1 min.", "Its runs, timed or not, include those on the perfect crystal, and any on an element, but not those behind its hull of competing phases."]}}